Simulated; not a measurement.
{"formula": "Pt5Ga3", "space_group": "Cmmm", "property": "surface energy and work function", "of": {"face": "(1 1 0)", "termination": "half a plane of Pt, with Ga at 1.17 Å beneath it as cut"}, "method": {"name": "r²SCAN on a slab", "program": "our DFT code", "known_error": "In our r²SCAN tests, work functions were 0.2 eV too low on average and up to 0.7 (37 faces of 16 crystals), and five elements' mean surface energies within 21% of measurement; compounds' are untested."}, "notes": ["The surface stress is rough: in our test on one face of a metal, it went from 0.8 to 1.9 N/m with the mesh and the thickness.", "The cut leaves half of one plane on each side, and a face that ends in a whole plane can have very different values.", "The cut breaks 32.2 Pt–Ga (2.62 to 2.79 Å) and 23.0 Pt–Pt (2.75 to 2.96 Å) bonds per nm², for the two new faces together.", "The slab is bare and stoichiometric. A learned potential (PET-OMat) chose its cut and starting positions, from which r²SCAN relaxed it. A reconstruction may have been missed, and no other thickness was tried.", "The values leave out spin–orbit coupling."], "structure": {"cell": {"a": 7.49, "b": 8.03, "c": 3.956}, "sites": [["Pt", "2a", 0, 0, 0], ["Pt", "4e", 0.25, 0.25, 0], ["Pt", "4h", 0.2933, 0, 0.5], ["Ga", "2b", 0.5, 0, 0], ["Ga", "4j", 0, 0.2136, 0.5]], "relaxed_in": "r²SCAN", "starting_structure": "a measured one from the Crystallography Open Database", "slab": {"atoms": 48, "thickness_A": 16.4, "surface_cell": {"a": 5.49, "b": 7.91, "gamma": 90.0}}}, "values": {"surface_energy_J_per_m2": 1.46, "work_function_eV": 4.82, "tensile_surface_stress_averaged_over_directions_N_per_m": 0.5, "outer_atoms_move_out_from_slab_middle_A": {"Pt": {"least": -0.42, "greatest": -0.22}}}, "ground_state": {"method": "r²SCAN", "program": "our DFT code", "energy_above_hull_meV_per_atom": 23, "magnetic_order": "none"}, "notes_on_the_results": {"notes": ["Another cut of this face gives 1.33 J/m², as the mean of its two sides.", "Another cut of this face gives 1.21 J/m², as the mean of its two sides.", "The remaining notes are on the crystal's structure and ground state.", "An estimate puts this formula's other structure higher. It rests on a stored DFT result in VASP's r²SCAN, shifted by a fit to the scale of our DFT code's r²SCAN. Only the shift depends on a structure that a learned potential relaxed."]}, "run_times": {"this_property": ["The learned potential PET-OMat, first guess at the structure, which DFT may not use (8 atoms): 8 s on 4 vCPUs (AMD EPYC).", "The learned potential PET-OMat, screening and relaxations of candidate slabs, 3 runs (at most 112 atoms): from 40 s (1 face) to 3.4 min (12 faces) on 16 vCPUs (AMD EPYC), summing to 5.0 min.", "Our DFT code, r²SCAN relaxation in a fixed cell, 6 runs (cell with vacuum): from 33 s (24 atoms, 50 k-points, 5 steps) to 87 s (48 atoms, 36 k-points, 5 steps) on 16 vCPUs (AMD EPYC), summing to 6.8 min.", "Our DFT code, r²SCAN single point, 12 runs: from 17 s (8 atoms, 1,904 k-points) to 1.7 min (48 atoms, 64 k-points, cell with vacuum) on 16 vCPUs (AMD EPYC), summing to 9.8 min.", "Together these used 5.8 vCPU-hours.", "These runs were for 6 cuts of its faces together."]}}